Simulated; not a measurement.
{"formula": "Sr2IBrF2", "space_group": "P4mm", "property": "electric field gradients and quadrupole couplings", "method": {"name": "r²SCAN+rVV10", "program": "dft", "known_error": "In our tests on 74 crystals, 83 quadrupole couplings of various elements lay typically 10% from the measured ones, and within 25% four times in five, though small ones can be far off."}, "notes": ["The gradients are for atoms at rest. Vzz is the tensor's principal value of largest size. A coupling is the size of eQVzz/h, for the isotope's tabulated quadrupole moment Q (Stone, IAEA, INDC(NDS)-0833, 2021). A site's number counts its element's sites in the structure's order.", "Spin–orbit coupling is left out, which can move the gradients at and beside I. In our tests it moved some heavy elements' by next to nothing, and Bi's in Bi₂Se₃ by over half.", "The remaining notes are on the crystal's structure and ground state.", "The gap of a halide in r²SCAN+rVV10 is typically 25 to 35% too narrow, by our tests.", "With spin–orbit coupling a gap in r²SCAN+rVV10 is usually too narrow, so it needn't be nearer the real one than the gap without."], "caution": "The crystal's structure or ground state is in some doubt; see the notes after the results.", "structure": {"cell": {"a": 4.22, "c": 8.033}, "sites": [["Sr", "1a", 0, 0, 0], ["Sr", "1b", 0.5, 0.5, 0.3332], ["I", "1a", 0, 0, 0.5372], ["Br", "1b", 0.5, 0.5, 0.8559], ["F", "2c", 0.5, 0, 0.1737]], "relaxed_in": "r²SCAN+rVV10", "starting_structure": "a calculated one, made by putting other elements into a structure from the Materials Project or the Crystallography Open Database and relaxing it with the learned potential PET-OMat"}, "values": {"sites": {"Sr1": {"Vzz_1e21_V_per_m2": 3.5, "asymmetry": 0.0, "isotope": "87Sr", "quadrupole_coupling_size_MHz": 25.8, "highest_NQR_line_MHz": 4.31}, "Sr2": {"Vzz_1e21_V_per_m2": 3.8, "asymmetry": 0.0, "isotope": "87Sr", "quadrupole_coupling_size_MHz": 28.0, "highest_NQR_line_MHz": 4.67}, "I": {"Vzz_1e21_V_per_m2": 0.83, "asymmetry": 0.0, "isotope": "127I", "quadrupole_coupling_size_MHz": 13.8, "highest_NQR_line_MHz": 4.14}, "Br": {"Vzz_1e21_V_per_m2": -7.26, "asymmetry": 0.0, "Vzz_axis": "along c", "isotope": "79Br", "quadrupole_coupling_size_MHz": 54.2, "highest_NQR_line_MHz": 27.1}, "F": {"Vzz_1e21_V_per_m2": 0.55, "asymmetry": 0.17}}}, "ground_state": {"method": "r²SCAN+rVV10", "program": "dft", "energy_above_hull_meV_per_atom": 7, "magnetic_order": "none"}, "notes_on_the_results": {"notes": ["By Löwdin's projections, Br's p orbital along the axis of Vzz holds 1.85 electrons, and the two across it 1.79 each on average. These counts move charge from anions to cations, so they compare only between sites with like neighbours, and to about 0.03 electron. In our tests an imbalance of under 0.2 electron followed the gradient poorly.", "The remaining notes are on the crystal's structure and ground state.", "The crystal's strongest bonds, judged by their lengths, formed layers before its relaxation, and now form a three-dimensional network."]}, "run_times": {"this_property": ["r²SCAN+rVV10 single point with electric field gradients (6 atoms, 294 k-points): 11 s on 4 vCPUs (AMD EPYC).", "r²SCAN+rVV10 single point (6 atoms, 294 k-points): 8 s on 4 vCPUs (AMD EPYC).", "Together these used 76 vCPU-seconds."]}}